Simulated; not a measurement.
{"formula": "RuB2", "space_group": "Pmmn", "property": "lattice thermal conductivity", "of": {"temperature_K": 600}, "method": {"name": "the phonons' Boltzmann equation with three-phonon, four-phonon and isotope scattering but none by electrons, and wave-like tunnelling between branches, on forces from r²SCAN", "program": "The DFT code, phono3py 4.13 and FourPhonon 1.3, with our own scripts for the force constants", "known_error": "In our test on six metals, against the lattice's part in published calculations that have the electrons' scattering, three came within 15% and three were about 2 to 4 times too high, and four carbides and nitrides that we checked for their high values were 4 to 9 times too high."}, "notes": ["The conductivity is a mean over directions, for the perfect lattice as it is at 0 K, whether or not that survives to this temperature.", "The force constants were fitted to the forces in 156 randomly displaced supercells, without the long-range forces of Born charges, which need a gap.", "In r²SCAN the crystal has no gap, or one of under 0.1 eV. Heat that electrons carry, which is most of a good metal's, is left out, and so is their scattering of phonons. In our test, InAs, InSb and black phosphorus, whose calculated gaps are under 0.1 eV, came within 13% of their measured conductivities. Cu, TiC and θ-TaN came within 15% of the lattice's part in published calculations that have that scattering, but W was 4 times as high. Al was about 2 to 3.5 times as high as published even without it.", "The strongest bonds set the cubic forces' share, which says little of a loosely held atom.", "The carriers' medians are weighted by the heat that each mode carries, and that of the free path needn't be the product of the other two. These medians follow whichever modes still carry the heat, so more scattering can raise them.", "Branches are counted from the lowest at each wavevector.", "The phonons' mesh has 2,057 wavevectors, and a listed mode's share of the heat is that of all its equivalent wavevectors together. The modes nearest Γ also stand for the longer waves that the mesh misses, so their shares, and those of the lowest frequencies, depend on the mesh.", "Tunnelling between branches is in the conductivity, and is left out of the shares of the heat and of the medians. Tunnelling isn't calculated again for any figure in grains, with one isotope or without four-phonon scattering.", "The grains' walls are taken to scatter every phonon.", "The heat capacity and the diffusivity too are the vibrations' alone.", "The supercells' electrons are smeared by 0.2 eV, which weakens any anomaly that comes from the Fermi surface.", "Wavevectors q are in the reciprocal axes of the conventional cell."], "caution": "The crystal's structure or ground state is in some doubt; see the notes after the results.", "values": {"conductivity_W_per_m_K": 19, "conductivity_by_axis_W_per_m_K": {"a": 27, "b": 16, "c": 14}, "isotopically_pure_conductivity_W_per_m_K": 21, "conductivity_in_100_nm_grains_W_per_m_K": 14, "lattice_thermal_diffusivity_mm2_per_s": 4.6, "isochoric_heat_capacity_MJ_per_m3_K": 4.09, "heat_carriers": {"median_free_path_nm": 29, "median_speed_km_per_s": 3.7, "median_lifetime_ps": 7.7, "percent_of_heat_capacity_that_carries_half_the_heat": 2.5}, "frequency_below_which_heat_is_carried_cm-1": {"50%": 137, "90%": 235}, "percent_of_heat_by_frequency_cm-1": {"0 to 100": 26, "100 to 150": 31, "150 to 200": 25, "200 to 250": 10, "250 to 300": 2, "300 to 350": 0, "350 to 400": 0, "400 to 450": 1, "450 to 500": 1, "over 500": 4}, "percent_of_heat_by_branch": {"1": 27, "2": 24, "3": 30, "4": 8, "5": 3, "6": 1, "7 to 18": 6}, "modes_that_carry_the_most_heat": [{"branch": 3, "at": "q = (1/17, 0, 1/11)", "equivalent_wavevectors": 4, "frequency_cm-1": 80, "speed_km_per_s": 7.6, "lifetime_ps": 21, "percent_of_heat": 1.7}, {"branch": 3, "at": "q = (1/17, 0, 0)", "equivalent_wavevectors": 2, "frequency_cm-1": 53, "speed_km_per_s": 7.6, "lifetime_ps": 36, "percent_of_heat": 1.6}, {"branch": 3, "at": "q = (0, 1/11, 0)", "equivalent_wavevectors": 2, "frequency_cm-1": 55, "speed_km_per_s": 8.1, "lifetime_ps": 33, "percent_of_heat": 1.5}, {"branch": 3, "at": "q = (0, 0, 1/11)", "equivalent_wavevectors": 2, "frequency_cm-1": 72, "speed_km_per_s": 9.2, "lifetime_ps": 17, "percent_of_heat": 1.2}, {"branch": 3, "at": "q = (1/17, 1/11, 1/11)", "equivalent_wavevectors": 8, "frequency_cm-1": 96, "speed_km_per_s": 7.0, "lifetime_ps": 10, "percent_of_heat": 1.2}, {"branch": 3, "at": "q = (1/17, 1/11, 0)", "equivalent_wavevectors": 4, "frequency_cm-1": 78, "speed_km_per_s": 7.7, "lifetime_ps": 15, "percent_of_heat": 1.1}, {"branch": 3, "at": "q = (2/17, 1/11, 1/11)", "equivalent_wavevectors": 8, "frequency_cm-1": 124, "speed_km_per_s": 6.1, "lifetime_ps": 14, "percent_of_heat": 1.1}, {"branch": 3, "at": "q = (2/17, 0, 1/11)", "equivalent_wavevectors": 4, "frequency_cm-1": 113, "speed_km_per_s": 6.4, "lifetime_ps": 21, "percent_of_heat": 0.9}], "heat_capacity_weighted_anharmonic_linewidth_percent_of_frequency": 1.0, "cubic_forces_at_classical_thermal_displacements_percent_of_harmonic": 19, "four_phonon_percent_of_heat_carrying_phonons_scattering": 10, "tunnelling_percent_of_conductivity": 1}, "structure": {"origin_choice": 2, "cell": {"a": 2.867, "b": 4.644, "c": 4.038}, "sites": [["Ru", "2a", 0.25, 0.25, 0.1532], ["B", "4e", 0.25, 0.054, 0.6374]], "relaxed_in": "r²SCAN", "starting_structure": "a measured one from the Crystallography Open Database"}, "ground_state": {"method": "r²SCAN", "program": "dft", "energy_above_hull_meV_per_atom": 0, "magnetic_order": "none"}, "notes_on_the_results": {"notes": ["The conductivity would be 13% higher without four-phonon scattering, and 4% lower in the relaxation-time approximation.", "Our own correction for the longest sound waves, which phono3py's mesh samples poorly, gives 7% of the conductivity.", "A separate calculation of its harmonic spectrum, by frozen waves, found no imaginary mode at its own wavevectors.", "The remaining notes are on the crystal's structure and ground state.", "Learned potentials relaxed some other structures of this formula and put them higher, and DFT didn't calculate them, so one may still be lower."]}, "run_times": {"this_property": ["Drawing of randomly displaced supercells: 1 s on 4 vCPUs (Intel Xeon).", "r²SCAN single point, 150 runs: from 4 s (18 atoms, 108 k-points) to 47 s (30 atoms, 72 k-points) on 16 vCPUs, summing to 38 min.", "r²SCAN single point, 10 runs (18 atoms, 100 k-points): 19 to 32 s each on 4 vCPUs (Intel Xeon), summing to 4.1 min.", "phono3py and FourPhonon, phonon Boltzmann transport with three-phonon scattering and randomly sampled four-phonon processes, after a fit of force constants to given forces (6 atoms, 2,057 three-phonon q-points): 2.1 min on 16 vCPUs (AMD EPYC).", "Together these used 11 vCPU-hours."]}}